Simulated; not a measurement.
{"formula": "C14H17N3O4", "space_group": "P-1", "property": "electric field gradients and quadrupole couplings", "method": {"name": "r²SCAN+rVV10", "program": "dft", "known_error": "In our tests on 74 crystals, 83 quadrupole couplings of various elements lay typically 10% from the measured ones, and within 25% four times in five, though small ones can be far off."}, "notes": ["The gradients are for atoms at rest. Vzz is the tensor's principal value of largest size. A coupling is the size of eQVzz/h, for the isotope's tabulated quadrupole moment Q (Stone, IAEA, INDC(NDS)-0833, 2021). A site's number counts its element's sites in the structure's order.", "Our tests had no ²H, and no ¹⁴N in a molecule. Where water or a CH₃, NH₃ or NH₄ group turns, a measured coupling is an average, and can be far smaller.", "The remaining notes are on the crystal's structure and ground state.", "In a crystal of molecules, the gap in r²SCAN+rVV10 was typically 35 to 45% narrower than by G₀W₀ in our tests."], "structure": {"cell": {"a": 7.387, "b": 7.583, "c": 12.996, "alpha": 92.02, "beta": 75.22, "gamma": 74.17}, "sites": [["C", "2i", 0.0105, 0.2768, 0.0016], ["C", "2i", 0.0538, 0.5563, 0.6517], ["C", "2i", 0.0879, 0.0645, 0.1635], ["C", "2i", 0.1041, 0.861, 0.8414], ["C", "2i", 0.1318, 0.9513, 0.25], ["C", "2i", 0.1321, 0.3424, 0.3527], ["C", "2i", 0.1356, 0.2417, 0.4391], ["C", "2i", 0.1454, 0.7548, 0.9222], ["C", "2i", 0.2024, 0.2047, 0.0064], ["C", "2i", 0.1985, 0.6634, 0.5013], ["C", "2i", 0.2416, 0.0978, 0.087], ["C", "2i", 0.2465, 0.3323, 0.7321], ["C", "2i", 0.3516, 0.6756, 0.9282], ["C", "2i", 0.4805, 0.1371, 0.3844], ["H", "2i", 0.0077, 0.873, 0.3865], ["H", "2i", 0.0203, 0.6405, 0.0618], ["H", "2i", 0.2219, 0.888, 0.7813], ["H", "2i", 0.2168, 0.2418, 0.793], ["H", "2i", 0.2604, 0.3519, 0.2937], ["H", "2i", 0.3219, 0.2309, 0.9467], ["H", "2i", 0.3188, 0.2506, 0.6546], ["H", "2i", 0.3371, 0.4132, 0.752], ["H", "2i", 0.3465, 0.7407, 0.3649], ["H", "2i", 0.3635, 0.7067, 1.0086], ["H", "2i", 0.3899, 0.0397, 0.0921], ["H", "2i", 0.4007, 0.5253, 0.9103], ["H", "2i", 0.4047, 0.9436, 0.5838], ["H", "2i", 0.4532, 0.7308, 0.8717], ["H", "2i", 0.4952, 0.591, 0.4314], ["H", "2i", 0.4883, 0.0717, 0.3064], ["H", "2i", 0.4941, 0.2764, 0.378], ["O", "2i", 0.0246, 0.0509, 0.6748], ["O", "2i", 0.0592, 0.4507, 0.7314], ["O", "2i", 0.3005, 0.8691, 0.2499], ["O", "2i", 0.2992, 0.141, 0.4593], ["N", "2i", 0.0269, 0.7628, 0.4878], ["N", "2i", 0.2191, 0.5585, 0.5819], ["N", "2i", 0.3607, 0.6671, 0.4279]], "relaxed_in": "r²SCAN+rVV10", "starting_structure": "a measured one from the Crystallography Open Database"}, "values": {"sites": {"C1": {"Vzz_1e21_V_per_m2": 3.05, "asymmetry": 0.12}, "C2": {"Vzz_1e21_V_per_m2": -3.2, "asymmetry": 0.53}, "C3": {"Vzz_1e21_V_per_m2": 2.22, "asymmetry": 0.64}, "C4": {"Vzz_1e21_V_per_m2": 2.97, "asymmetry": 0.11}, "C5": {"Vzz_1e21_V_per_m2": 3.68, "asymmetry": 0.76}, "C6": {"Vzz_1e21_V_per_m2": 0.24, "asymmetry": 0.78}, "C7": {"Vzz_1e21_V_per_m2": -2.94, "asymmetry": 0.41}, "C8": {"Vzz_1e21_V_per_m2": 2.96, "asymmetry": 0.32}, "C9": {"Vzz_1e21_V_per_m2": 2.85, "asymmetry": 0.17}, "C10": {"Vzz_1e21_V_per_m2": 2.47, "asymmetry": 0.19}, "C11": {"Vzz_1e21_V_per_m2": 3.05, "asymmetry": 0.11}, "C12": {"Vzz_1e21_V_per_m2": 4.79, "asymmetry": 0.08}, "C13": {"Vzz_1e21_V_per_m2": 0.64, "asymmetry": 0.24}, "C14": {"Vzz_1e21_V_per_m2": 4.95, "asymmetry": 0.14}, "H1": {"Vzz_1e21_V_per_m2": 1.66, "asymmetry": 0.21, "isotope": "2H", "quadrupole_coupling_size_MHz": 0.115, "highest_NQR_line_MHz": 0.092}, "H2": {"Vzz_1e21_V_per_m2": 2.82, "asymmetry": 0.07, "isotope": "2H", "quadrupole_coupling_size_MHz": 0.195, "highest_NQR_line_MHz": 0.149}, "H3": {"Vzz_1e21_V_per_m2": 2.93, "asymmetry": 0.05, "isotope": "2H", "quadrupole_coupling_size_MHz": 0.202, "highest_NQR_line_MHz": 0.154}, "H4": {"Vzz_1e21_V_per_m2": 2.81, "asymmetry": 0.09, "isotope": "2H", "quadrupole_coupling_size_MHz": 0.194, "highest_NQR_line_MHz": 0.15}, "H5": {"Vzz_1e21_V_per_m2": 3.03, "asymmetry": 0.11, "isotope": "2H", "quadrupole_coupling_size_MHz": 0.21, "highest_NQR_line_MHz": 0.163}, "H6": {"Vzz_1e21_V_per_m2": 2.86, "asymmetry": 0.06, "isotope": "2H", "quadrupole_coupling_size_MHz": 0.197, "highest_NQR_line_MHz": 0.151}, "H7": {"Vzz_1e21_V_per_m2": 2.73, "asymmetry": 0.08, "isotope": "2H", "quadrupole_coupling_size_MHz": 0.189, "highest_NQR_line_MHz": 0.145}, "H8": {"Vzz_1e21_V_per_m2": 2.74, "asymmetry": 0.07, "isotope": "2H", "quadrupole_coupling_size_MHz": 0.189, "highest_NQR_line_MHz": 0.145}, "H9": {"Vzz_1e21_V_per_m2": 3.07, "asymmetry": 0.21, "isotope": "2H", "quadrupole_coupling_size_MHz": 0.212, "highest_NQR_line_MHz": 0.17}, "H10": {"Vzz_1e21_V_per_m2": 2.78, "asymmetry": 0.03, "isotope": "2H", "quadrupole_coupling_size_MHz": 0.192, "highest_NQR_line_MHz": 0.146}, "H11": {"Vzz_1e21_V_per_m2": 2.89, "asymmetry": 0.04, "isotope": "2H", "quadrupole_coupling_size_MHz": 0.2, "highest_NQR_line_MHz": 0.152}, "H12": {"Vzz_1e21_V_per_m2": 2.79, "asymmetry": 0.03, "isotope": "2H", "quadrupole_coupling_size_MHz": 0.193, "highest_NQR_line_MHz": 0.146}, "H13": {"Vzz_1e21_V_per_m2": 2.72, "asymmetry": 0.09, "isotope": "2H", "quadrupole_coupling_size_MHz": 0.188, "highest_NQR_line_MHz": 0.145}, "H14": {"Vzz_1e21_V_per_m2": 2.83, "asymmetry": 0.03, "isotope": "2H", "quadrupole_coupling_size_MHz": 0.196, "highest_NQR_line_MHz": 0.148}, "H15": {"Vzz_1e21_V_per_m2": 3.19, "asymmetry": 0.2, "isotope": "2H", "quadrupole_coupling_size_MHz": 0.22, "highest_NQR_line_MHz": 0.176}, "H16": {"Vzz_1e21_V_per_m2": 2.66, "asymmetry": 0.08, "isotope": "2H", "quadrupole_coupling_size_MHz": 0.184, "highest_NQR_line_MHz": 0.142}, "H17": {"Vzz_1e21_V_per_m2": 2.68, "asymmetry": 0.08, "isotope": "2H", "quadrupole_coupling_size_MHz": 0.185, "highest_NQR_line_MHz": 0.143}, "O1": {"Vzz_1e21_V_per_m2": 12.3, "asymmetry": 0.06, "isotope": "17O", "quadrupole_coupling_size_MHz": 7.62, "highest_NQR_line_MHz": 2.29}, "O2": {"Vzz_1e21_V_per_m2": 16.8, "asymmetry": 0.54, "isotope": "17O", "quadrupole_coupling_size_MHz": 10.4, "highest_NQR_line_MHz": 2.96}, "O3": {"Vzz_1e21_V_per_m2": -13.9, "asymmetry": 0.26, "isotope": "17O", "quadrupole_coupling_size_MHz": 8.59, "highest_NQR_line_MHz": 2.54}, "O4": {"Vzz_1e21_V_per_m2": 16.5, "asymmetry": 0.63, "isotope": "17O", "quadrupole_coupling_size_MHz": 10.2, "highest_NQR_line_MHz": 2.87}, "N1": {"Vzz_1e21_V_per_m2": 5.39, "asymmetry": 0.73, "Vzz_axis": "at 32° to its shortest bond (to C)", "isotope": "14N", "quadrupole_coupling_size_MHz": 2.66, "highest_NQR_line_MHz": 2.49}, "N2": {"Vzz_1e21_V_per_m2": -6.11, "asymmetry": 0.8, "Vzz_axis": "at 55° to its shortest bond (to C)", "isotope": "14N", "quadrupole_coupling_size_MHz": 3.02, "highest_NQR_line_MHz": 2.86}, "N3": {"Vzz_1e21_V_per_m2": -7.2, "asymmetry": 0.36, "Vzz_axis": "at 89° to the line to its nearest atom, an H", "isotope": "14N", "quadrupole_coupling_size_MHz": 3.56, "highest_NQR_line_MHz": 2.98}}}, "ground_state": {"method": "r²SCAN+rVV10", "program": "dft", "energy_above_hull_meV_per_atom": 173, "magnetic_order": "none"}, "notes_on_the_results": {"notes": ["By Löwdin's projections, N1's p orbital along the axis of Vzz holds 1.13 electrons, and the two across it 1.44 each on average; N2's p orbital along the axis of Vzz holds 1.56 electrons, and the two across it 1.24 each on average; N3's p orbital along the axis of Vzz holds 1.66 electrons, and the two across it 1.29 each on average. These counts move charge from anions to cations, so they compare only between sites with like neighbours, and to about 0.03 electron. In our tests such counts followed large changes of a gradient, but not always those of about 10%.", "The remaining notes are on the crystal's structure and ground state.", "Its volume ends 9% smaller than in the measured structure from which it began. The calculation leaves out thermal and zero-point expansion."]}, "run_times": {"this_property": ["r²SCAN+rVV10 single point with electric field gradients (76 atoms, 75 k-points): 52 s on 16 vCPUs (Intel Xeon).", "r²SCAN+rVV10 single point (76 atoms, 75 k-points): 88 s on 16 vCPUs (Intel Xeon).", "Together these used 37 vCPU-minutes."]}}